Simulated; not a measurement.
{"reaction": "GeMe3(NMe2) → GeMe2(NMe2) + Me", "what": "Loss of Me from (dimethylamino)trimethylgermane as a radical, in the gas", "ligands": {"Me": "methyl", "NMe2": "dimethylamido"}, "about": "Each species is calculated as one uncharged molecule in vacuum, in its lowest form found, whatever its form in a real solid, liquid or vapour. Molecules are chosen to fill series, and some have never been made.", "series": ["Loss of Me from MMe3(NMe2) as a radical, in the gas", "Loss of X from Ge(NMe2)X3 as a radical, in the gas", "Loss of Me from GeMe3Z as a radical, in the gas", "Loss of Me from GeMeₙ(NMe2)₄₋ₙ as a radical, in the gas"], "method": {"program": "The DFT code, in Gaussian basis sets, with all electrons and scalar relativity (X2C).", "structures": "Shapes, conformers and spins were searched with the learned potential OrbMol-v2. The lowest few of each spin were then relaxed in PBE0-D3(BJ), which also gave the harmonic vibrations. That used x2c-TZVPPall on C and H, and the energies' basis on other atoms.", "energies": "Single points on those structures, each with a search for lower electronic states, in x2c-TZVPPall (quadruple zeta from K on) with added diffuse functions, and with no counterpoise correction. Open shells are unrestricted, and so is a singlet where that lowers it. Each species has the spin that is lowest in ωB97M-V, which is the main method. ωB97M(2) is a double hybrid.", "CCSD(T)": "On restricted Hartree–Fock orbitals, in x2c-TZVPPall, plus MP2's change on going to x2c-QZVPPall with added diffuse functions. Hf to Hg instead have cc-pwCVTZ-PP and cc-pwCVQZ-PP, with core potentials. The valence is correlated, with any shells just under it, and the rest is frozen. It isn't extrapolated to a complete basis.", "thermal_terms": "An ideal gas at 1 bar, of rigid rotors with PBE0-D3(BJ)'s unscaled harmonic vibrations. The entropy of modes under about 100 cm⁻¹ is damped by Grimme's formula. Only one conformer counts, so entropies and free energies of floppy molecules are rough. All the methods share these terms, and the spin–orbit shift.", "charges_and_bond_orders": "Intrinsic charges and spin populations come from the DFT code's own form of intrinsic atomic orbitals, and bond orders are Wiberg–Mayer indices in similar orbitals.", "spin_orbit_coupling": "Only degenerate radicals' first-order lowering is counted, from their PBE0 orbitals, or for a free atom from the DFT code's built-in PBE atom."}, "check_against_measurements": "On 36 measured main-group bond enthalpies (nearly all to H, halogens or alkyls, and none of them to Ga or In), ωB97M-V is off by a mean of 10 kJ/mol (3.1%), and passes the marks that were set beforehand. Its changes between like molecules are 18% off, and 40 of the 40 clear ones have the right sign. The other methods' mean errors are PBE0-D3(BJ) 4.7% on 39, r²SCAN-D4 5.4% on 39, ωB97M(2) 3.3%, CCSD(T) 3.3% on 38. Cases that the two ωB97M functionals were probably fitted to don't count for those.", "check_of_the_search": "Of 139 random reactions that were searched again, with 2.5 times the effort and other random starts, 0 of 263 species and 2 of 32 saddles came out over 4 kJ/mol lower. The largest fall in a barrier was 41 kJ/mol (13%). The reaction enthalpies moved by a mean of 0.1 kJ/mol (0.04%). That leaves out 1 whose repeat hadn't ended.", "products_less_reactants": {"enthalpy_at_298_K_kJ_per_mol": {"ωB97M-V": 322.6, "PBE0-D3(BJ)": 311.4, "r²SCAN-D4": 291.0, "ωB97M(2)": 329.1, "CCSD(T)": 325.8}, "agreement": "The 5 values agree on its sign. They span 38 kJ/mol, or 12% of ωB97M-V's.", "its_parts_kJ_per_mol": {"ωB97M-V electronic energy": 337.3, "spin–orbit shift": 0.0, "PBE0-D3(BJ) zero-point energy": -19.6, "heating to 298 K": 4.9}, "PBE0-D3(BJ)_entropy_at_298_K_J_per_mol_K": 162, "ωB97M-V_Gibbs_energy_at_1_bar_kJ_per_mol": {"298 K": 274, "500 K": 241, "700 K": 208}, "D3(BJ)_dispersion's_part_of_PBE0's_value_kJ_per_mol": 9.4}, "the_broken_bond_in_PBE0-D3(BJ)": {"ligand": "Me", "distances_Å": {"Ge–C": 1.956}, "bond_order": 0.87, "relaxed_force_constant_N_per_m": 248, "ligand's_intrinsic_charge_e": -0.27, "ligand's_Bader_charge_e": -0.4, "electronic_energy_to_part_the_unrelaxed_fragments_kJ_per_mol": 362, "their_relaxation_afterwards_kJ_per_mol": {"the rest": -3, "the ligand": -34}}, "ceilings_on_the_rate": {"method": "A rough ceiling, as no path was searched: the equilibrium constant, times the rate at which the two products would rejoin if every collision of hard spheres 5 Å across did so, and at most kT/h. A barrier to rejoining, a change of spin or the need to line up makes the real rate lower, perhaps by powers of ten. It's the forward rate alone, in the high-pressure limit, so a small molecule at a reactor's pressure can be far slower, and a surface far faster. The rates aren't checked against measurements, and an error of 10 kJ/mol changes one 8-fold at 300 °C. The methods share their entropies, whose error can be tenfold too, and isn't in the spread.", "200 °C": {"log10_of_the_rate_per_s": {"ωB97M-V": -17.1, "PBE0-D3(BJ)": -15.8, "r²SCAN-D4": -13.6, "ωB97M(2)": -17.8, "CCSD(T)": -17.4}, "spread_across_methods_in_powers_of_ten": 4.2, "in_ωB97M-V": {"set_by": "the products' parting", "ΔH_kJ_per_mol": 323, "log10_of_the_prefactor_of_exp(−ΔH/RT)_per_s": 18.6}}, "300 °C": {"log10_of_the_rate_per_s": {"ωB97M-V": -10.9, "PBE0-D3(BJ)": -9.8, "r²SCAN-D4": -8.0, "ωB97M(2)": -11.5, "CCSD(T)": -11.2}, "spread_across_methods_in_powers_of_ten": 3.5, "in_ωB97M-V": {"set_by": "the products' parting", "ΔH_kJ_per_mol": 322, "log10_of_the_prefactor_of_exp(−ΔH/RT)_per_s": 18.5}}, "400 °C": {"log10_of_the_rate_per_s": {"ωB97M-V": -6.5, "PBE0-D3(BJ)": -5.6, "r²SCAN-D4": -4.1, "ωB97M(2)": -7.0, "CCSD(T)": -6.8}, "spread_across_methods_in_powers_of_ten": 3.0, "in_ωB97M-V": {"set_by": "the products' parting", "ΔH_kJ_per_mol": 322, "log10_of_the_prefactor_of_exp(−ΔH/RT)_per_s": 18.5}}}, "species": [{"species": "GeMe3(NMe2)", "name": "(dimethylamino)trimethylgermane", "formula": "C5H15GeN", "spin": "singlet", "starts_relaxed": {"by the learned potential": 24, "by DFT, until clearly higher": 1}, "in_PBE0-D3(BJ)": {"bonds_to_the_centre": [{"ligand": "Me", "count": 2, "distances_Å": {"Ge–C": 1.945}, "bond_order": 0.91, "relaxed_force_constant_N_per_m": 262, "ligand's_intrinsic_charge_e": -0.25}, {"ligand": "Me", "count": 1, "distances_Å": {"Ge–C": 1.956}, "bond_order": 0.87, "relaxed_force_constant_N_per_m": 248, "ligand's_intrinsic_charge_e": -0.27}, {"ligand": "NMe2", "count": 1, "distances_Å": {"Ge–N": 1.853}, "bond_order": 0.83, "relaxed_force_constant_N_per_m": 302, "ligand's_intrinsic_charge_e": -0.35}], "angles_degrees": {"C–Ge–C": [110, 111], "C–Ge–N": [107, 111]}, "centre's_charge_e": {"intrinsic": 1.11, "Bader": 1.75}, "dipole_moment_D": 0.67, "highest_filled_level_eV": -5.88, "orbital_gap_eV": 5.6, "zero_point_energy_kJ_per_mol": 503.4, "entropy_at_298_K_J_per_mol_K": 446, "strongest_harmonic_infrared_bands_[cm⁻¹,km/mol]": [[834, 153], [994, 77], [1232, 56], [2937, 200], [3026, 114]], "atoms_Å": "Ge 0.000 0.000 0.000; C -1.826 0.648 -0.162; H -2.522 0.017 0.392; H -2.127 0.645 -1.210; H -1.897 1.667 0.219; C 1.204 0.997 -1.158; H 0.819 0.991 -2.178; H 2.200 0.555 -1.168; H 1.280 2.030 -0.819; C 0.080 -1.908 -0.424; H -0.576 -2.475 0.236; H -0.235 -2.081 -1.455; H 1.098 -2.283 -0.308; C -0.322 -0.196 2.783; N 0.534 0.323 1.744; C 1.927 0.098 2.043; H -0.092 0.289 3.739; H -0.215 -1.284 2.940; H -1.370 0.009 2.557; H 2.194 0.589 2.987; H 2.190 -0.968 2.149; H 2.562 0.525 1.265"}}, {"species": "GeMe2(NMe2)", "name": "(dimethylamido)dimethylgermanium", "formula": "C4H12GeN", "spin": "doublet", "⟨S²⟩_in_ωB97M-V": 0.753, "starts_relaxed": {"by the learned potential": 24, "by DFT, until clearly higher": 1}, "in_PBE0-D3(BJ)": {"bonds_to_the_centre": [{"ligand": "Me", "count": 2, "distances_Å": {"Ge–C": 1.968}, "bond_order": 0.93, "relaxed_force_constant_N_per_m": 227, "ligand's_intrinsic_charge_e": -0.24}, {"ligand": "NMe2", "count": 1, "distances_Å": {"Ge–N": 1.851}, "bond_order": 0.99, "relaxed_force_constant_N_per_m": 299, "ligand's_intrinsic_charge_e": -0.25}], "angles_degrees": {"C–Ge–C": [109], "C–Ge–N": [106]}, "centre's_charge_e": {"intrinsic": 0.71, "Bader": 1.22}, "centre's_intrinsic_spin_population": 0.65, "dipole_moment_D": 0.59, "highest_filled_level_eV": -4.85, "orbital_gap_eV": 2.91, "zero_point_energy_kJ_per_mol": 405.6, "entropy_at_298_K_J_per_mol_K": 414, "strongest_harmonic_infrared_bands_[cm⁻¹,km/mol]": [[834, 44], [999, 85], [1238, 59], [2972, 231], [3029, 85]], "atoms_Å": "Ge 0.000 0.000 0.000; C 1.299 -0.942 1.139; H 1.870 -0.204 1.703; H 0.769 -1.593 1.837; H 1.996 -1.536 0.549; C -1.112 1.172 1.123; H -0.460 1.844 1.683; H -1.688 0.565 1.826; H -1.793 1.775 0.525; C -2.391 -0.923 -1.250; N -1.141 -1.307 -0.647; C -0.591 -2.500 -1.238; H -2.786 -0.022 -0.779; H -3.133 -1.720 -1.117; H -2.305 -0.734 -2.331; H -1.284 -3.339 -1.104; H 0.351 -2.770 -0.758; H -0.407 -2.397 -2.318"}}, {"species": "Me", "name": "methyl radical", "formula": "CH3", "smiles": "[CH3]", "spin": "doublet", "⟨S²⟩_in_ωB97M-V": 0.753}], "run_times": ["search over shapes, conformers and spins, with the learned potential OrbMol-v2, 3 runs (4 to 22 atoms): 14 to 146 s each on 4 vCPUs (AMD EPYC).", "PBE0-D3(BJ) relaxations and vibrations, in the DFT code, 2 runs (18 to 22 atoms): 182 to 201 s each on 8 vCPUs (AMD EPYC).", "single points in four functionals, with PBE0's charges and bond orders, in the DFT code, 2 runs (18 to 22 atoms): 97 to 165 s each on 8 vCPUs (AMD EPYC).", "PBE0-D3(BJ) relaxations and vibrations, in the DFT code (4 atoms): 14 s on 4 vCPUs (Intel Xeon).", "single points in four functionals, with PBE0's charges and bond orders, in the DFT code (4 atoms): 15 s on 4 vCPUs (AMD EPYC).", "CCSD(T) in a triple-zeta basis, and MP2 in a quadruple-zeta one, in the DFT code, 2 runs (18 to 22 atoms): 247 to 759 s each on 32 vCPUs (AMD EPYC).", "CCSD(T) in a triple-zeta basis, and MP2 in a quadruple-zeta one, in the DFT code, in which at least one calculation stopped for want of memory (18 atoms): 92 s on 16 vCPUs (AMD EPYC).", "CCSD(T) in a triple-zeta basis, and MP2 in a quadruple-zeta one, in the DFT code (4 atoms): 4 s on 4 vCPUs (AMD EPYC).", "PBE0-D3(BJ) single points of the two unrelaxed fragments, in the DFT code (18 atoms): 11 s on 4 vCPUs (AMD EPYC)."]}